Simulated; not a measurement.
{"formula": "La4RuIr2", "space_group": "C2/m", "property": "relaxed structure and formation energy", "method": {"name": "r²SCAN", "program": "our DFT code", "known_error": "On alloys and other crystals with few anions or none in our tests, it missed measured formation enthalpies by 0.05 eV per atom and volumes by 1.5% on average. Its competing phases and elements may have used any of our builds. Put on one zero, their energies agreed within 0.13 meV per atom in nine of ten, but about one magnetic run in fifty ended in another state."}, "notes": ["A learned potential took the relaxation's first steps, and DFT finished it. No distortion of lower symmetry was looked for, except any that an order of spins or orbitals brings, so the crystal may be unstable against one.", "The values with spin–orbit coupling rest on a further run, with no atom moved. All the others leave it out. In our tests on six compounds, our DFT code and VASP differed by 0.01 eV per atom on average in the coupling's effect on the formation energy.", "The hull is built from a list of measured and predicted phases of these elements, in the same method. Most of those were relaxed by a learned potential and then loosely by DFT, which in a few left the potential's cell as it was.", "In our tests the cohesive energies of 22 transition metals missed by 0.4 eV per atom on average, and a compound carries its elements' errors in proportion.", "The states at the Fermi level are averaged over about 0.1 eV.", "A label such as La1 counts that element's sites, in the structure's order.", "The formation energy is relative to double hcp La, hcp Ru and fcc Ir.", "Our list of phases has no other structure of this formula, so none was compared."], "values": {"formation_energy_eV_per_atom": -0.583, "energy_above_hull_meV_per_atom": 19, "cohesive_energy_eV_per_atom": 5.76, "band_gap_eV": 0.0, "states_at_fermi_level_per_eV_per_atom": 0.52, "unenhanced_sommerfeld_coefficient_mJ_per_K2_per_mol_of_atoms": 1.22, "density_g_per_cm3": 9.68, "volume_Å3_per_atom": 25.51, "magnetic_order": "none", "formation_energy_with_spin_orbit_eV_per_atom": -0.565, "band_gap_with_spin_orbit_eV": 0.0, "states_at_fermi_level_with_spin_orbit_per_eV_per_atom": 0.51, "dimensions_of_bonding": 3, "is_polar": false, "nearest_neighbours_Å": {"La–Ru": 2.84, "Ir–Ir": 2.89}, "neighbours": {"La1": "1 Ru at 2.91 Å, 5 Ir (2 at 2.93, 1 at 3.16 and 2 at 3.43 Å) and 7 La at 3.60 to 4.00 Å", "La2": "2 Ru at 2.84 Å, 3 Ir (2 at 2.90 and 1 at 3.75 Å) and 7 La at 3.46 to 4.00 Å", "Ru": "6 La (4 at 2.84 and 2 at 2.91 Å) and 2 Ir at 3.22 Å", "Ir": "1 Ir at 2.89 Å, 8 La at 2.90 to 3.75 Å and 1 Ru at 3.22 Å"}, "lowest_mixture_of_other_formulas": [{"formula": "La5Ir3", "space_group": "P4/ncc", "share_of_atoms": 0.762, "formation_energy_eV_per_atom": -0.729, "structure_is_from": "the Materials Project"}, {"formula": "LaRu", "space_group": "P6_3/mmc", "share_of_atoms": 0.191, "formation_energy_eV_per_atom": -0.244, "structure_is_from": "OQMD"}, {"formula": "Ru", "share_of_atoms": 0.048}], "energy_above_that_mixture_meV_per_atom": 19}, "structure": {"cell": {"a": 11.577, "b": 4.368, "c": 8.941, "beta": 127.84}, "sites": [["La", "4i", 0.0823, 0, 0.3798], ["La", "4i", 0.3109, 0, 0.9115], ["Ru", "2a", 0, 0, 0], ["Ir", "4i", 0.343, 0, 0.3556]], "relaxed_in": "r²SCAN", "before_relaxation": {"source": "a calculated one from the Alexandria database", "space_group": "C2/m", "cell": {"a": 11.555, "b": 4.412, "c": 8.888, "beta": 127.54}, "sites": [["La", "4i", 0.083, 0, 0.3798], ["La", "4i", 0.3118, 0, 0.914], ["Ru", "2a", 0, 0, 0], ["Ir", "4i", 0.3435, 0, 0.3532]]}}, "notes_on_the_results": {"notes": ["The relaxed crystal is itself among the listed phases, one from Alexandria.", "No lower state came from starting with parallel spins."]}, "run_times": {"relaxation_and_ground_state": ["The learned potential PET-MAD, first guess at the structure, which DFT may not use (7 atoms): 10 s on 4 vCPUs (AMD EPYC).", "Our DFT code, r²SCAN single point, 4 runs (7 atoms): from 10 s (180 k-points, light settings) to 20 s (180 k-points, spin-polarised, light settings) on 4 vCPUs (AMD EPYC), summing to 62 s.", "Our DFT code, r²SCAN single point (7 atoms, 576 k-points): 10 s on 16 vCPUs (AMD EPYC).", "Our DFT code, r²SCAN relaxation (7 atoms, 240 k-points, 8 steps): 17 s on 16 vCPUs (AMD EPYC).", "Our DFT code, r²SCAN single point with band energies (7 atoms, 288 k-points, bands at 347 k-points): 18 s on 16 vCPUs (AMD EPYC).", "Our DFT code, r²SCAN single point with density of states (7 atoms, 135 k-points, 1,080-point k-mesh for the density of states): 13 s on 16 vCPUs (AMD EPYC).", "Our DFT code, r²SCAN+SOC single point with density of states (7 atoms, 135 k-points, 1,080-point k-mesh for the density of states): 48 s on 16 vCPUs (AMD EPYC).", "Together these used 33 vCPU-minutes."]}}